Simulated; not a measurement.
{"material": "amorphous Al₀.₇Mg₀.₃O₀.₉₈N₀.₂₅ on GaN", "family": "amorphous insulators on GaN and silicon carbide", "design": {"channel": "GaN", "host": "Al", "guest": "Mg", "share": 0.3, "nitrogen": 0.2}, "what": "one periodic stack of amorphous Al₀.₇Mg₀.₃O₀.₉₈N₀.₂₅ and GaN(0001), with two interfaces", "formula": "Al42Ga120Mg18H18N136O66", "method": "Quenched from the melt with the learned potential PET-MAD, and partly relaxed in r²SCAN with the channel's inner planes held. The barriers use this stack's line-up, HSE06 edges for the channel, and dielectric-dependent PBE0 edges for the vibrating glass. The channel is two mirrored halves, whose backs are capped with hydrogen and face each other across a gap.", "check_against_measurements": {"summary": "Barriers for holes were compared with 18 photoemission values from three groups, mostly of simple oxides on GaN. A change of insulator within one group's values was 0.63 eV off, against 1.03 eV for predicting no change, but among the metal oxides alone it was hardly better than predicting no change. Barriers for electrons failed the same check (1.6 eV off, no better than no change), and oxynitrides, the interface's own dipole and the other properties are unchecked.", "properties": {"barrier for holes": {"bar": "missed, with an error in a change of 0.63 eV, where 0.5 was allowed and predicting no change gives 1.03", "least_change_taken_as_resolved": "0.65 eV"}}, "failed": {"barrier for electrons": "an error in a change of 1.63 eV, against a bar of 0.50 and 1.60 for predicting no change"}}, "known_limit": "Against 12 measured cases on GaN and SiC, ten of this method's conduction edges were within about 0.8 eV, as often high as low. MgO's was about 3 eV too low, and that of an oxide of Al and Ti 1.5 eV too high. So a change in the barrier for electrons between insulators was no better than predicting none.", "caveats": ["By our own rule, a cell is partly crystallised if its cations' strongest Bragg peak is over half a perfect crystal's. Glassy ones have 0.15 to 0.4 of it, and some lie between.", "The hybrid's gaps of these glasses can miss those of real films by about 2 eV either way. Silica's is 9.9 eV against a measured 8.9 (Afanas'ev and Stesmans, 2000), and MgO's barriers on GaN are 2.3 eV for holes and 0.1 for electrons, against a measured 1.2 and 2.8 (Supardan and colleagues, 2019)."], "against_photoemission": "This very pair wasn't compared. In the check's Al₂O₃ on GaN, the insulator's conduction edge over the channel's valence edge is 0.13 eV above the median of 3 series of measurements (whose values span 0.8 eV), and the barrier for holes is within 0.1 eV of the median of 2 series of measurements (whose values span 0.8 eV). Nitrogen moves the valence edge, and this design may miss by another amount.", "quench_ps": 13.8, "partly_crystallised": false, "strongest_bragg_peak_of_the_cations": 0.326, "barriers_ev": {"electrons": 1.633, "holes": 0.788}, "r2scan_gap_at_one_k_point_ev": 1.187, "largest_force_left_ev_angstrom": 0.121, "structure_from_learned_potential": {"lattice_angstrom": [[9.567, 5.524, 0.0], [-9.567, 5.524, 0.0], [0.0, 0.0, 47.441]], "sites_fractional": [["Ga", 0.0059, 0.5057, 0.5946], ["Ga", 0.17, 0.8405, 0.5907], ["Ga", 0.0014, 0.0096, 0.5926], ["Ga", 0.1705, 0.3399, 0.5923], ["Ga", 0.3353, 0.6767, 0.5933], ["Ga", 0.3337, 0.1704, 0.5878], ["Ga", 0.4973, 0.5043, 0.5922], ["Ga", 0.6692, 0.8361, 0.5911], ["Ga", 0.5048, 0.0071, 0.5884], ["Ga", 0.6615, 0.3409, 0.5904], ["Ga", 0.8395, 0.6788, 0.5919], ["Ga", 0.834, 0.1737, 0.5897], ["N", 0.1681, 0.6731, 0.5783], ["N", 0.3364, 0.0045, 0.5766], ["N", 0.167, 0.1729, 0.5778], ["N", 0.3318, 0.5076, 0.5783], ["N", 0.5038, 0.8388, 0.5778], ["N", 0.4965, 0.339, 0.5761], ["N", 0.6682, 0.6695, 0.5781], ["N", 0.8341, 0.0048, 0.5782], ["N", 0.6691, 0.1753, 0.5766], ["N", 0.8369, 0.5073, 0.5792], ["N", 0.0047, 0.8448, 0.5783], ["N", 0.0038, 0.3382, 0.5785], ["Ga", 0.1668, 0.6667, 0.5373], ["Ga", 0.3333, 0.9999, 0.5357], ["Ga", 0.1658, 0.1676, 0.5365], ["Ga", 0.3331, 0.5009, 0.5372], ["Ga", 0.5, 0.8328, 0.5366], ["Ga", 0.5003, 0.3348, 0.5358], ["Ga", 0.6668, 0.6664, 0.5369], ["Ga", 0.8335, 0.0002, 0.5368], ["Ga", 0.6673, 0.1682, 0.5359], ["Ga", 0.8348, 0.5013, 0.5376], ["Ga", 0.0004, 0.8347, 0.5369], ["Ga", 0.0013, 0.3349, 0.5371], ["N", 0.0, 0.5, 0.5232], ["N", 0.1667, 0.8333, 0.5232], ["N", 0.0, 0.0, 0.5232], ["N", 0.1667, 0.3333, 0.5232], ["N", 0.3333, 0.6667, 0.5232], ["N", 0.3333, 0.1667, 0.5232], ["N", 0.5, 0.5, 0.5232], ["N", 0.6667, 0.8333, 0.5232], ["N", 0.5, 0.0, 0.5232], ["N", 0.6667, 0.3333, 0.5232], ["N", 0.8333, 0.6667, 0.5232], ["N", 0.8333, 0.1667, 0.5232], ["Ga", 0.0, 0.5, 0.4819], ["Ga", 0.1667, 0.8333, 0.4819], ["Ga", 0.0, 0.0, 0.4819], ["Ga", 0.1667, 0.3333, 0.4819], ["Ga", 0.3333, 0.6667, 0.4819], ["Ga", 0.3333, 0.1667, 0.4819], ["Ga", 0.5, 0.5, 0.4819], ["Ga", 0.6667, 0.8333, 0.4819], ["Ga", 0.5, 0.0, 0.4819], ["Ga", 0.6667, 0.3333, 0.4819], ["Ga", 0.8333, 0.6667, 0.4819], ["Ga", 0.8333, 0.1667, 0.4819], ["N", 0.1667, 0.6667, 0.4684], ["N", 0.3333, 1.0, 0.4684], ["N", 0.1667, 0.1667, 0.4684], ["N", 0.3333, 0.5, 0.4684], ["N", 0.5, 0.8333, 0.4684], ["N", 0.5, 0.3333, 0.4684], ["N", 0.6667, 0.6667, 0.4684], ["N", 0.8333, 1.0, 0.4684], ["N", 0.6667, 0.1667, 0.4684], ["N", 0.8333, 0.5, 0.4684], ["N", 0.0, 0.8333, 0.4684], ["N", 1.0, 0.3333, 0.4684], ["Ga", 0.1667, 0.6667, 0.4272], ["Ga", 0.3333, 1.0, 0.4272], ["Ga", 0.1667, 0.1667, 0.4272], ["Ga", 0.3333, 0.5, 0.4272], ["Ga", 0.5, 0.8333, 0.4272], ["Ga", 0.5, 0.3333, 0.4272], ["Ga", 0.6667, 0.6667, 0.4272], ["Ga", 0.8333, 1.0, 0.4272], ["Ga", 0.6667, 0.1667, 0.4272], ["Ga", 0.8333, 0.5, 0.4272], ["Ga", 0.0, 0.8333, 0.4272], ["Ga", 1.0, 0.3333, 0.4272], ["N", 0.0, 0.5, 0.4137], ["N", 0.1667, 0.8333, 0.4137], ["N", 0.0, 0.0, 0.4137], ["N", 0.1667, 0.3333, 0.4137], ["N", 0.3333, 0.6667, 0.4137], ["N", 0.3333, 0.1667, 0.4137], ["N", 0.5, 0.5, 0.4137], ["N", 0.6667, 0.8333, 0.4137], ["N", 0.5, 0.0, 0.4137], ["N", 0.6667, 0.3333, 0.4137], ["N", 0.8333, 0.6667, 0.4137], ["N", 0.8333, 0.1667, 0.4137], ["Ga", 0.0, 0.5, 0.3724], ["Ga", 0.1667, 0.8333, 0.3724], ["Ga", 0.0, 0.0, 0.3724], ["Ga", 0.1667, 0.3333, 0.3724], ["Ga", 0.3333, 0.6667, 0.3724], ["Ga", 0.3333, 0.1667, 0.3724], ["Ga", 0.5, 0.5, 0.3724], ["Ga", 0.6667, 0.8333, 0.3724], ["Ga", 0.5, 0.0, 0.3724], ["Ga", 0.6667, 0.3333, 0.3724], ["Ga", 0.8333, 0.6667, 0.3724], ["Ga", 0.8333, 0.1667, 0.3724], ["N", 0.1667, 0.6667, 0.3589], ["N", 0.3333, 1.0, 0.3589], ["N", 0.1667, 0.1667, 0.3589], ["N", 0.3333, 0.5, 0.3589], ["N", 0.5, 0.8333, 0.3589], ["N", 0.5, 0.3333, 0.3589], ["N", 0.6667, 0.6667, 0.3589], ["N", 0.8333, 1.0, 0.3589], ["N", 0.6667, 0.1667, 0.3589], ["N", 0.8333, 0.5, 0.3589], ["N", 0.0, 0.8333, 0.3589], ["N", 1.0, 0.3333, 0.3589], ["H", 0.3333, 1.0, 0.3374], ["H", 0.1667, 0.1667, 0.3374], ["H", 0.3333, 0.5, 0.3374], ["H", 0.5, 0.8333, 0.3374], ["H", 0.6667, 0.6667, 0.3374], ["H", 0.6667, 0.1667, 0.3374], ["H", 0.8333, 0.5, 0.3374], ["H", 0.0, 0.8333, 0.3374], ["H", 1.0, 0.3333, 0.3374], ["Ga", 0.0067, 0.5026, 0.0021], ["Ga", 0.1678, 0.8321, 0.0005], ["Ga", 0.0048, 0.0007, 0.0009], ["Ga", 0.1664, 0.33, 0.9983], ["Ga", 0.3342, 0.6638, 0.9993], ["Ga", 0.3354, 0.1653, 0.0009], ["Ga", 0.5051, 0.4954, 0.9997], ["Ga", 0.6683, 0.8272, 0.0003], ["Ga", 0.5012, 0.9871, 0.0005], ["Ga", 0.6663, 0.3238, 0.0014], ["Ga", 0.8401, 0.667, 0.0018], ["Ga", 0.8374, 0.1696, 0.9998], ["N", 0.1706, 0.6689, 0.015], ["N", 0.3375, 0.9976, 0.0123], ["N", 0.1701, 0.1672, 0.014], ["N", 0.3366, 0.4948, 0.0117], ["N", 0.5037, 0.8261, 0.0147], ["N", 0.5038, 0.3303, 0.0139], ["N", 0.6698, 0.662, 0.0138], ["N", 0.8346, 0.9982, 0.0123], ["N", 0.6641, 0.1588, 0.0141], ["N", 0.8317, 0.4943, 0.013], ["N", 0.0034, 0.8332, 0.0147], ["N", 0.0055, 0.3349, 0.0142], ["Ga", 0.1678, 0.6674, 0.0553], ["Ga", 0.334, 0.9995, 0.0545], ["Ga", 0.1671, 0.1675, 0.0548], ["Ga", 0.3333, 0.4991, 0.0538], ["Ga", 0.5002, 0.8321, 0.0551], ["Ga", 0.5006, 0.3333, 0.0551], ["Ga", 0.6666, 0.6661, 0.0549], ["Ga", 0.8332, 0.9997, 0.0543], ["Ga", 0.6664, 0.1653, 0.055], ["Ga", 0.8331, 0.4991, 0.0549], ["Ga", 0.001, 0.8337, 0.0554], ["Ga", 0.0013, 0.3334, 0.0549], ["N", 0.0, 0.5, 0.0682], ["N", 0.1667, 0.8333, 0.0682], ["N", 0.0, 0.0, 0.0682], ["N", 0.1667, 0.3333, 0.0682], ["N", 0.3333, 0.6667, 0.0682], ["N", 0.3333, 0.1667, 0.0682], ["N", 0.5, 0.5, 0.0682], ["N", 0.6667, 0.8333, 0.0682], ["N", 0.5, 0.0, 0.0682], ["N", 0.6667, 0.3333, 0.0682], ["N", 0.8333, 0.6667, 0.0682], ["N", 0.8333, 0.1667, 0.0682], ["Ga", 0.0, 0.5, 0.1095], ["Ga", 0.1667, 0.8333, 0.1095], ["Ga", 0.0, 0.0, 0.1095], ["Ga", 0.1667, 0.3333, 0.1095], ["Ga", 0.3333, 0.6667, 0.1095], ["Ga", 0.3333, 0.1667, 0.1095], ["Ga", 0.5, 0.5, 0.1095], ["Ga", 0.6667, 0.8333, 0.1095], ["Ga", 0.5, 0.0, 0.1095], ["Ga", 0.6667, 0.3333, 0.1095], ["Ga", 0.8333, 0.6667, 0.1095], ["Ga", 0.8333, 0.1667, 0.1095], ["N", 0.1667, 0.6667, 0.123], ["N", 0.3333, 1.0, 0.123], ["N", 0.1667, 0.1667, 0.123], ["N", 0.3333, 0.5, 0.123], ["N", 0.5, 0.8333, 0.123], ["N", 0.5, 0.3333, 0.123], ["N", 0.6667, 0.6667, 0.123], ["N", 0.8333, 1.0, 0.123], ["N", 0.6667, 0.1667, 0.123], ["N", 0.8333, 0.5, 0.123], ["N", 0.0, 0.8333, 0.123], ["N", 1.0, 0.3333, 0.123], ["Ga", 0.1667, 0.6667, 0.1642], ["Ga", 0.3333, 1.0, 0.1642], ["Ga", 0.1667, 0.1667, 0.1642], ["Ga", 0.3333, 0.5, 0.1642], ["Ga", 0.5, 0.8333, 0.1642], ["Ga", 0.5, 0.3333, 0.1642], ["Ga", 0.6667, 0.6667, 0.1642], ["Ga", 0.8333, 1.0, 0.1642], ["Ga", 0.6667, 0.1667, 0.1642], ["Ga", 0.8333, 0.5, 0.1642], ["Ga", 0.0, 0.8333, 0.1642], ["Ga", 1.0, 0.3333, 0.1642], ["N", 0.0, 0.5, 0.1777], ["N", 0.1667, 0.8333, 0.1777], ["N", 0.0, 0.0, 0.1777], ["N", 0.1667, 0.3333, 0.1777], ["N", 0.3333, 0.6667, 0.1777], ["N", 0.3333, 0.1667, 0.1777], ["N", 0.5, 0.5, 0.1777], ["N", 0.6667, 0.8333, 0.1777], ["N", 0.5, 0.0, 0.1777], ["N", 0.6667, 0.3333, 0.1777], ["N", 0.8333, 0.6667, 0.1777], ["N", 0.8333, 0.1667, 0.1777], ["Ga", 0.0, 0.5, 0.219], ["Ga", 0.1667, 0.8333, 0.219], ["Ga", 0.0, 0.0, 0.219], ["Ga", 0.1667, 0.3333, 0.219], ["Ga", 0.3333, 0.6667, 0.219], ["Ga", 0.3333, 0.1667, 0.219], ["Ga", 0.5, 0.5, 0.219], ["Ga", 0.6667, 0.8333, 0.219], ["Ga", 0.5, 0.0, 0.219], ["Ga", 0.6667, 0.3333, 0.219], ["Ga", 0.8333, 0.6667, 0.219], ["Ga", 0.8333, 0.1667, 0.219], ["N", 0.1667, 0.6667, 0.2325], ["N", 0.3333, 1.0, 0.2325], ["N", 0.1667, 0.1667, 0.2325], ["N", 0.3333, 0.5, 0.2325], ["N", 0.5, 0.8333, 0.2325], ["N", 0.5, 0.3333, 0.2325], ["N", 0.6667, 0.6667, 0.2325], ["N", 0.8333, 1.0, 0.2325], ["N", 0.6667, 0.1667, 0.2325], ["N", 0.8333, 0.5, 0.2325], ["N", 0.0, 0.8333, 0.2325], ["N", 1.0, 0.3333, 0.2325], ["H", 0.3333, 1.0, 0.254], ["H", 0.1667, 0.1667, 0.254], ["H", 0.3333, 0.5, 0.254], ["H", 0.5, 0.8333, 0.254], ["H", 0.6667, 0.6667, 0.254], ["H", 0.6667, 0.1667, 0.254], ["H", 0.8333, 0.5, 0.254], ["H", 0.0, 0.8333, 0.254], ["H", 1.0, 0.3333, 0.254], ["O", 0.2062, 0.3215, 0.8318], ["Al", 0.321, 0.1182, 0.7652], ["O", 0.7139, 0.6358, 0.9118], ["O", 0.6751, 0.8347, 0.6307], ["Al", 0.5095, 0.3168, 0.9457], ["O", 0.101, 0.7139, 0.677], ["Al", 0.0065, 0.8468, 0.9466], ["Al", 0.6264, 0.9214, 0.7102], ["Al", 0.475, 0.3308, 0.6439], ["O", 0.1894, 0.9392, 0.7758], ["O", 0.4675, 0.7792, 0.7206], ["O", 0.0605, 0.8073, 0.8576], ["O", 0.3243, 0.1584, 0.6286], ["O", 0.1088, 0.0458, 0.6802], ["Al", 0.8877, 0.5469, 0.7469], ["Mg", 0.577, 0.1866, 0.8831], ["Al", 0.949, 0.7375, 0.8287], ["O", 0.9908, 0.8764, 0.9108], ["O", 0.5373, 0.9687, 0.9615], ["Al", 0.827, 0.3801, 0.8586], ["Mg", 0.0952, 0.5957, 0.7087], ["O", 0.654, 0.0967, 0.9107], ["O", 0.5943, 0.8363, 0.8214], ["O", 0.9503, 0.8819, 0.8117], ["Al", 0.1735, 0.768, 0.7781], ["Mg", 0.5628, 0.6276, 0.8912], ["Al", 0.1719, 0.6815, 0.9492], ["Al", 0.8794, 0.0928, 0.7666], ["Al", 0.2949, 0.4659, 0.8544], ["O", 0.3377, 0.4789, 0.7806], ["O", 0.8517, 0.7031, 0.9625], ["Al", 0.0609, 0.9981, 0.7868], ["Al", 0.3523, 0.0116, 0.6437], ["O", 0.9291, 0.5231, 0.8805], ["Al", 0.6119, 0.3688, 0.7839], ["Al", 0.0013, 0.0293, 0.8938], ["N", 0.3874, 0.0502, 0.6804], ["O", 0.6573, 0.1015, 0.7204], ["O", 0.3542, 0.1993, 0.9625], ["N", 0.2984, 0.1774, 0.7312], ["Mg", 0.8597, 0.3999, 0.9455], ["O", 0.925, 0.1834, 0.6817], ["O", 0.1791, 0.3327, 0.6344], ["Al", 0.7378, 0.4156, 0.6956], ["O", 0.0149, 0.5443, 0.9643], ["O", 0.0366, 0.0007, 0.9629], ["Al", 0.1664, 0.315, 0.7951], ["O", 0.6239, 0.9502, 0.673], ["O", 0.2278, 0.1738, 0.7903], ["O", 0.1454, 0.8236, 0.9605], ["Mg", 0.1857, 0.1619, 0.9431], ["Mg", 0.8331, 0.5141, 0.6422], ["Al", 0.1734, 0.1701, 0.6489], ["Al", 0.6156, 0.4797, 0.8469], ["O", 0.6495, 0.2911, 0.9576], ["O", 0.3573, 0.1404, 0.8594], ["Mg", 0.8922, 0.6958, 0.8848], ["O", 0.3434, 0.2811, 0.6728], ["Mg", 0.7792, 0.8516, 0.8363], ["Al", 0.9556, 0.4715, 0.7983], ["O", 0.5071, 0.659, 0.6722], ["Mg", 0.0111, 0.3373, 0.6527], ["N", 0.6367, 0.3302, 0.6299], ["Al", 0.7903, 0.8004, 0.7448], ["O", 0.6604, 0.358, 0.8607], ["N", 0.875, 0.0168, 0.8653], ["O", 0.5011, 0.7501, 0.9095], ["O", 0.5556, 0.4869, 0.9603], ["O", 0.8135, 0.1765, 0.6292], ["O", 0.7268, 0.5326, 0.6742], ["Al", 0.5752, 0.855, 0.7839], ["O", 0.1864, 0.1649, 0.9008], ["Mg", 0.3495, 0.2543, 0.8266], ["N", 0.328, 0.687, 0.9612], ["N", 0.702, 0.0273, 0.7752], ["O", 0.5394, 0.3946, 0.8146], ["O", 0.7842, 0.2074, 0.8669], ["Al", 0.4892, 0.5555, 0.7593], ["N", 0.8354, 0.2104, 0.9621], ["N", 0.4787, 0.4882, 0.6315], ["O", 0.8573, 0.6999, 0.6313], ["O", 0.5467, 0.4352, 0.758], ["Al", 0.5529, 0.1439, 0.6976], ["O", 0.1963, 0.874, 0.6297], ["O", 0.3392, 0.6087, 0.8314], ["Al", 0.7971, 0.093, 0.8905], ["N", 0.7689, 0.6576, 0.8466], ["Mg", 0.9122, 0.1861, 0.8354], ["O", 0.0085, 0.044, 0.6315], ["Al", 0.6631, 0.1266, 0.9469], ["O", 0.1373, 0.2952, 0.9595], ["Al", 0.4505, 0.3518, 0.7262], ["Al", 0.5234, 0.8036, 0.6507], ["Al", 0.6666, 0.1893, 0.641], ["Al", 0.6881, 0.655, 0.9467], ["Mg", 0.8185, 0.0247, 0.6513], ["Al", 0.4968, 0.7932, 0.9454], ["Al", 0.2798, 0.5877, 0.7957], ["O", 0.0812, 0.6526, 0.7495], ["Mg", 0.2516, 0.9349, 0.8596], ["Al", 0.3593, 0.2591, 0.8857], ["N", 0.3526, 0.7779, 0.7904], ["O", 0.1071, 0.4528, 0.7905], ["Mg", 0.335, 0.7244, 0.89], ["O", 0.925, 0.1065, 0.9168], ["N", 0.886, 0.4329, 0.7152], ["O", 0.2118, 0.5166, 0.8794], ["N", 0.4412, 0.4422, 0.8684], ["Al", 0.07, 0.5173, 0.8959], ["O", 0.6374, 0.7755, 0.961], ["O", 0.1679, 0.6827, 0.9124], ["Al", 0.9842, 0.2491, 0.9402], ["O", 0.5095, 0.0291, 0.6286], ["Mg", 0.0365, 0.8233, 0.6555], ["O", 0.9161, 0.3753, 0.829], ["O", 0.4824, 0.2635, 0.9106], ["N", 0.3461, 0.6874, 0.6333], ["O", 0.5731, 0.3073, 0.7117], ["O", 0.8285, 0.6676, 0.7418], ["O", 0.7746, 0.8976, 0.7156], ["Al", 0.1732, 0.6378, 0.654], ["Al", 0.4218, 0.7946, 0.8294], ["N", 0.7949, 0.4105, 0.7759], ["O", 0.9406, 0.9668, 0.7581], ["Mg", 0.6637, 0.6419, 0.6515], ["Mg", 0.9772, 0.0739, 0.7103], ["O", 0.6202, 0.7317, 0.7657], ["O", 0.9384, 0.1979, 0.7363], ["O", 0.4978, 0.1832, 0.7754], ["O", 0.3775, 0.8592, 0.8587], ["Mg", 0.6637, 0.1729, 0.7624], ["Al", 0.282, 0.121, 0.6951], ["Al", 0.8566, 0.2482, 0.7099], ["N", 0.0131, 0.5057, 0.6341], ["Al", 0.3946, 0.6204, 0.7024], ["O", 0.9931, 0.1656, 0.7961], ["O", 0.7094, 0.2496, 0.6766], ["N", 0.226, 0.5378, 0.6814], ["Al", 0.3427, 0.5205, 0.6499], ["O", 0.0309, 0.6636, 0.8045], ["O", 0.9814, 0.3767, 0.9186], ["O", 0.4306, 0.5066, 0.7234]]}, "structure_after_r2scan": {"lattice_angstrom": [[9.567, 5.524, 0.0], [-9.567, 5.524, 0.0], [0.0, 0.0, 47.441]], "sites_fractional": [["Ga", 0.0027, 0.5016, 0.5948], ["Ga", 0.1666, 0.8371, 0.5908], ["Ga", 0.9986, 0.0073, 0.5924], ["Ga", 0.1673, 0.3366, 0.5923], ["Ga", 0.3327, 0.6742, 0.5933], ["Ga", 0.3314, 0.1675, 0.5877], ["Ga", 0.4944, 0.5007, 0.5923], ["Ga", 0.6668, 0.8336, 0.5912], ["Ga", 0.5026, 0.0046, 0.5884], ["Ga", 0.6589, 0.338, 0.5906], ["Ga", 0.8371, 0.6761, 0.5922], ["Ga", 0.8306, 0.1706, 0.5898], ["N", 0.1653, 0.6701, 0.5784], ["N", 0.3338, 0.0015, 0.5766], ["N", 0.1651, 0.1706, 0.5778], ["N", 0.3291, 0.5049, 0.5784], ["N", 0.5016, 0.8365, 0.5778], ["N", 0.4941, 0.3361, 0.5761], ["N", 0.6661, 0.6673, 0.5783], ["N", 0.8313, 0.0022, 0.5781], ["N", 0.6665, 0.1731, 0.5765], ["N", 0.8346, 0.505, 0.5793], ["N", 0.002, 0.8423, 0.5784], ["N", 0.001, 0.3349, 0.5786], ["Ga", 0.1665, 0.6664, 0.5374], ["Ga", 0.3331, 0.9997, 0.5358], ["Ga", 0.1657, 0.1676, 0.5366], ["Ga", 0.3328, 0.5007, 0.5373], ["Ga", 0.4999, 0.8327, 0.5367], ["Ga", 0.5, 0.3345, 0.5359], ["Ga", 0.6667, 0.6662, 0.5372], ["Ga", 0.8331, 0.0, 0.5368], ["Ga", 0.6671, 0.168, 0.5359], ["Ga", 0.8346, 0.5012, 0.5378], ["Ga", 0.0001, 0.8345, 0.5371], ["Ga", 0.001, 0.3346, 0.5372], ["N", 0.0, 0.5, 0.5232], ["N", 0.1667, 0.8333, 0.5232], ["N", 0.0, 0.0, 0.5232], ["N", 0.1667, 0.3333, 0.5232], ["N", 0.3333, 0.6667, 0.5232], ["N", 0.3333, 0.1667, 0.5232], ["N", 0.5, 0.5, 0.5232], ["N", 0.6667, 0.8333, 0.5232], ["N", 0.5, 0.0, 0.5232], ["N", 0.6667, 0.3333, 0.5232], ["N", 0.8333, 0.6667, 0.5232], ["N", 0.8333, 0.1667, 0.5232], ["Ga", 0.0, 0.5, 0.4819], ["Ga", 0.1667, 0.8333, 0.4819], ["Ga", 0.0, 0.0, 0.4819], ["Ga", 0.1667, 0.3333, 0.4819], ["Ga", 0.3333, 0.6667, 0.4819], ["Ga", 0.3333, 0.1667, 0.4819], ["Ga", 0.5, 0.5, 0.4819], ["Ga", 0.6667, 0.8333, 0.4819], ["Ga", 0.5, 0.0, 0.4819], ["Ga", 0.6667, 0.3333, 0.4819], ["Ga", 0.8333, 0.6667, 0.4819], ["Ga", 0.8333, 0.1667, 0.4819], ["N", 0.1667, 0.6667, 0.4684], ["N", 0.3333, 1.0, 0.4684], ["N", 0.1667, 0.1667, 0.4684], ["N", 0.3333, 0.5, 0.4684], ["N", 0.5, 0.8333, 0.4684], ["N", 0.5, 0.3333, 0.4684], ["N", 0.6667, 0.6667, 0.4684], ["N", 0.8333, 1.0, 0.4684], ["N", 0.6667, 0.1667, 0.4684], ["N", 0.8333, 0.5, 0.4684], ["N", 0.0, 0.8333, 0.4684], ["N", 1.0, 0.3333, 0.4684], ["Ga", 0.1667, 0.6667, 0.4272], ["Ga", 0.3333, 1.0, 0.4272], ["Ga", 0.1667, 0.1667, 0.4272], ["Ga", 0.3333, 0.5, 0.4272], ["Ga", 0.5, 0.8333, 0.4272], ["Ga", 0.5, 0.3333, 0.4272], ["Ga", 0.6667, 0.6667, 0.4272], ["Ga", 0.8333, 1.0, 0.4272], ["Ga", 0.6667, 0.1667, 0.4272], ["Ga", 0.8333, 0.5, 0.4272], ["Ga", 0.0, 0.8333, 0.4272], ["Ga", 1.0, 0.3333, 0.4272], ["N", 0.0, 0.5, 0.4137], ["N", 0.1667, 0.8333, 0.4137], ["N", 0.0, 0.0, 0.4137], ["N", 0.1667, 0.3333, 0.4137], ["N", 0.3333, 0.6667, 0.4137], ["N", 0.3333, 0.1667, 0.4137], ["N", 0.5, 0.5, 0.4137], ["N", 0.6667, 0.8333, 0.4137], ["N", 0.5, 0.0, 0.4137], ["N", 0.6667, 0.3333, 0.4137], ["N", 0.8333, 0.6667, 0.4137], ["N", 0.8333, 0.1667, 0.4137], ["Ga", 0.0, 0.5, 0.3724], ["Ga", 0.1667, 0.8333, 0.3724], ["Ga", 0.0, 0.0, 0.3724], ["Ga", 0.1667, 0.3333, 0.3724], ["Ga", 0.3333, 0.6667, 0.3724], ["Ga", 0.3333, 0.1667, 0.3724], ["Ga", 0.5, 0.5, 0.3724], ["Ga", 0.6667, 0.8333, 0.3724], ["Ga", 0.5, 0.0, 0.3724], ["Ga", 0.6667, 0.3333, 0.3724], ["Ga", 0.8333, 0.6667, 0.3724], ["Ga", 0.8333, 0.1667, 0.3724], ["N", 0.1667, 0.6667, 0.3589], ["N", 0.3333, 1.0, 0.3589], ["N", 0.1667, 0.1667, 0.3589], ["N", 0.3333, 0.5, 0.3589], ["N", 0.5, 0.8333, 0.3589], ["N", 0.5, 0.3333, 0.3589], ["N", 0.6667, 0.6667, 0.3589], ["N", 0.8333, 1.0, 0.3589], ["N", 0.6667, 0.1667, 0.3589], ["N", 0.8333, 0.5, 0.3589], ["N", 0.0, 0.8333, 0.3589], ["N", 1.0, 0.3333, 0.3589], ["H", 0.3333, 1.0, 0.3374], ["H", 0.1667, 0.1667, 0.3374], ["H", 0.3333, 0.5, 0.3374], ["H", 0.5, 0.8333, 0.3374], ["H", 0.6667, 0.6667, 0.3374], ["H", 0.6667, 0.1667, 0.3374], ["H", 0.8333, 0.5, 0.3374], ["H", 0.0, 0.8333, 0.3374], ["H", 1.0, 0.3333, 0.3374], ["Ga", 0.0036, 0.5012, 0.0017], ["Ga", 0.1647, 0.8304, 0.0001], ["Ga", 0.0025, 0.9989, 0.0007], ["Ga", 0.1631, 0.3278, 0.9979], ["Ga", 0.3307, 0.6623, 0.9989], ["Ga", 0.3327, 0.1643, 0.0008], ["Ga", 0.5025, 0.4938, 0.9996], ["Ga", 0.6649, 0.8258, 0.0], ["Ga", 0.4986, 0.9859, 0.0005], ["Ga", 0.6634, 0.3224, 0.0009], ["Ga", 0.837, 0.6659, 0.0015], ["Ga", 0.8342, 0.1684, 0.9995], ["N", 0.1676, 0.6676, 0.0149], ["N", 0.3345, 0.9962, 0.0122], ["N", 0.1676, 0.1658, 0.014], ["N", 0.3339, 0.4932, 0.0115], ["N", 0.5008, 0.8247, 0.0146], ["N", 0.5017, 0.3291, 0.0139], ["N", 0.6672, 0.6611, 0.0137], ["N", 0.8321, 0.9967, 0.0121], ["N", 0.6615, 0.158, 0.0141], ["N", 0.8289, 0.4932, 0.0128], ["N", 0.001, 0.8315, 0.0146], ["N", 0.003, 0.3337, 0.014], ["Ga", 0.1675, 0.6674, 0.0551], ["Ga", 0.3336, 0.9993, 0.0543], ["Ga", 0.1668, 0.1674, 0.0547], ["Ga", 0.3329, 0.4988, 0.0536], ["Ga", 0.5, 0.832, 0.055], ["Ga", 0.5005, 0.3332, 0.0549], ["Ga", 0.6664, 0.6661, 0.0548], ["Ga", 0.8329, 0.9995, 0.054], ["Ga", 0.666, 0.1653, 0.0549], ["Ga", 0.8327, 0.499, 0.0547], ["Ga", 0.0007, 0.8335, 0.0552], ["Ga", 0.0012, 0.3334, 0.0546], ["N", 0.0, 0.5, 0.0682], ["N", 0.1667, 0.8333, 0.0682], ["N", 0.0, 0.0, 0.0682], ["N", 0.1667, 0.3333, 0.0682], ["N", 0.3333, 0.6667, 0.0682], ["N", 0.3333, 0.1667, 0.0682], ["N", 0.5, 0.5, 0.0682], ["N", 0.6667, 0.8333, 0.0682], ["N", 0.5, 0.0, 0.0682], ["N", 0.6667, 0.3333, 0.0682], ["N", 0.8333, 0.6667, 0.0682], ["N", 0.8333, 0.1667, 0.0682], ["Ga", 0.0, 0.5, 0.1095], ["Ga", 0.1667, 0.8333, 0.1095], ["Ga", 0.0, 0.0, 0.1095], ["Ga", 0.1667, 0.3333, 0.1095], ["Ga", 0.3333, 0.6667, 0.1095], ["Ga", 0.3333, 0.1667, 0.1095], ["Ga", 0.5, 0.5, 0.1095], ["Ga", 0.6667, 0.8333, 0.1095], ["Ga", 0.5, 0.0, 0.1095], ["Ga", 0.6667, 0.3333, 0.1095], ["Ga", 0.8333, 0.6667, 0.1095], ["Ga", 0.8333, 0.1667, 0.1095], ["N", 0.1667, 0.6667, 0.123], ["N", 0.3333, 1.0, 0.123], ["N", 0.1667, 0.1667, 0.123], ["N", 0.3333, 0.5, 0.123], ["N", 0.5, 0.8333, 0.123], ["N", 0.5, 0.3333, 0.123], ["N", 0.6667, 0.6667, 0.123], ["N", 0.8333, 1.0, 0.123], ["N", 0.6667, 0.1667, 0.123], ["N", 0.8333, 0.5, 0.123], ["N", 0.0, 0.8333, 0.123], ["N", 1.0, 0.3333, 0.123], ["Ga", 0.1667, 0.6667, 0.1642], ["Ga", 0.3333, 1.0, 0.1642], ["Ga", 0.1667, 0.1667, 0.1642], ["Ga", 0.3333, 0.5, 0.1642], ["Ga", 0.5, 0.8333, 0.1642], ["Ga", 0.5, 0.3333, 0.1642], ["Ga", 0.6667, 0.6667, 0.1642], ["Ga", 0.8333, 1.0, 0.1642], ["Ga", 0.6667, 0.1667, 0.1642], ["Ga", 0.8333, 0.5, 0.1642], ["Ga", 0.0, 0.8333, 0.1642], ["Ga", 1.0, 0.3333, 0.1642], ["N", 0.0, 0.5, 0.1777], ["N", 0.1667, 0.8333, 0.1777], ["N", 0.0, 0.0, 0.1777], ["N", 0.1667, 0.3333, 0.1777], ["N", 0.3333, 0.6667, 0.1777], ["N", 0.3333, 0.1667, 0.1777], ["N", 0.5, 0.5, 0.1777], ["N", 0.6667, 0.8333, 0.1777], ["N", 0.5, 0.0, 0.1777], ["N", 0.6667, 0.3333, 0.1777], ["N", 0.8333, 0.6667, 0.1777], ["N", 0.8333, 0.1667, 0.1777], ["Ga", 0.0, 0.5, 0.219], ["Ga", 0.1667, 0.8333, 0.219], ["Ga", 0.0, 0.0, 0.219], ["Ga", 0.1667, 0.3333, 0.219], ["Ga", 0.3333, 0.6667, 0.219], ["Ga", 0.3333, 0.1667, 0.219], ["Ga", 0.5, 0.5, 0.219], ["Ga", 0.6667, 0.8333, 0.219], ["Ga", 0.5, 0.0, 0.219], ["Ga", 0.6667, 0.3333, 0.219], ["Ga", 0.8333, 0.6667, 0.219], ["Ga", 0.8333, 0.1667, 0.219], ["N", 0.1667, 0.6667, 0.2325], ["N", 0.3333, 1.0, 0.2325], ["N", 0.1667, 0.1667, 0.2325], ["N", 0.3333, 0.5, 0.2325], ["N", 0.5, 0.8333, 0.2325], ["N", 0.5, 0.3333, 0.2325], ["N", 0.6667, 0.6667, 0.2325], ["N", 0.8333, 1.0, 0.2325], ["N", 0.6667, 0.1667, 0.2325], ["N", 0.8333, 0.5, 0.2325], ["N", 0.0, 0.8333, 0.2325], ["N", 1.0, 0.3333, 0.2325], ["H", 0.3333, 1.0, 0.254], ["H", 0.1667, 0.1667, 0.254], ["H", 0.3333, 0.5, 0.254], ["H", 0.5, 0.8333, 0.254], ["H", 0.6667, 0.6667, 0.254], ["H", 0.6667, 0.1667, 0.254], ["H", 0.8333, 0.5, 0.254], ["H", 0.0, 0.8333, 0.254], ["H", 1.0, 0.3333, 0.254], ["O", 0.1945, 0.3117, 0.8318], ["Al", 0.3082, 0.1073, 0.7652], ["O", 0.7031, 0.6295, 0.9118], ["O", 0.6699, 0.8296, 0.6308], ["Al", 0.5036, 0.314, 0.9453], ["O", 0.0952, 0.7071, 0.6771], ["Al", 1.0, 0.8428, 0.9463], ["Al", 0.6166, 0.9116, 0.7106], ["Al", 0.4692, 0.3247, 0.6442], ["O", 0.178, 0.9276, 0.7759], ["O", 0.4548, 0.7687, 0.7196], ["O", 0.0482, 0.8006, 0.8575], ["O", 0.319, 0.1524, 0.6283], ["O", 0.1006, 0.0333, 0.6792], ["Al", 0.8764, 0.5361, 0.7473], ["Mg", 0.5655, 0.1772, 0.8826], ["Al", 0.9365, 0.7286, 0.8287], ["O", 0.9807, 0.8702, 0.9107], ["O", 0.5305, 0.9655, 0.9617], ["Al", 0.8151, 0.3728, 0.8592], ["Mg", 0.0848, 0.5885, 0.7091], ["O", 0.6439, 0.0886, 0.9109], ["O", 0.5833, 0.8282, 0.8213], ["O", 0.9374, 0.8719, 0.8117], ["Al", 0.1627, 0.757, 0.7784], ["Mg", 0.5529, 0.6205, 0.8907], ["Al", 0.1657, 0.6773, 0.9487], ["Al", 0.8665, 0.0809, 0.7667], ["Al", 0.2838, 0.4563, 0.8544], ["O", 0.3236, 0.4658, 0.7806], ["O", 0.8447, 0.701, 0.9624], ["Al", 0.0492, 0.9836, 0.7865], ["Al", 0.3468, 0.0058, 0.6434], ["O", 0.9159, 0.5141, 0.8818], ["Al", 0.6004, 0.3585, 0.7841], ["Al", 0.9913, 0.0229, 0.8934], ["N", 0.3812, 0.0436, 0.6801], ["O", 0.6482, 0.0924, 0.7203], ["O", 0.3491, 0.1974, 0.9626], ["N", 0.2869, 0.1655, 0.7309], ["Mg", 0.8543, 0.3962, 0.9448], ["O", 0.92, 0.1782, 0.6818], ["O", 0.1766, 0.3279, 0.6341], ["Al", 0.7291, 0.4072, 0.6959], ["O", 0.0087, 0.5407, 0.964], ["O", 0.033, 0.9969, 0.9629], ["Al", 0.151, 0.3037, 0.7952], ["O", 0.6177, 0.9434, 0.6733], ["O", 0.2114, 0.1607, 0.7901], ["O", 0.139, 0.8192, 0.9602], ["Mg", 0.1805, 0.1576, 0.9426], ["Mg", 0.8302, 0.509, 0.6428], ["Al", 0.168, 0.1641, 0.6486], ["Al", 0.6031, 0.4709, 0.8469], ["O", 0.643, 0.2876, 0.9577], ["O", 0.348, 0.1322, 0.8594], ["Mg", 0.88, 0.6885, 0.8845], ["O", 0.3333, 0.2714, 0.6725], ["Mg", 0.768, 0.8437, 0.8363], ["Al", 0.9438, 0.4622, 0.7989], ["O", 0.4996, 0.651, 0.6721], ["Mg", 0.0227, 0.3442, 0.6558], ["N", 0.6316, 0.3255, 0.63], ["Al", 0.7781, 0.789, 0.7449], ["O", 0.6487, 0.3506, 0.8611], ["N", 0.8649, 0.0098, 0.8652], ["O", 0.4931, 0.7452, 0.9092], ["O", 0.5503, 0.484, 0.9604], ["O", 0.8033, 0.1672, 0.6287], ["O", 0.7212, 0.5258, 0.6744], ["Al", 0.562, 0.8419, 0.7837], ["O", 0.1771, 0.1578, 0.9005], ["Mg", 0.3365, 0.2439, 0.826], ["N", 0.322, 0.6834, 0.9609], ["N", 0.6875, 0.0124, 0.774], ["O", 0.5274, 0.3846, 0.8147], ["O", 0.7695, 0.198, 0.8669], ["Al", 0.4751, 0.542, 0.7593], ["N", 0.829, 0.2067, 0.9619], ["N", 0.4736, 0.4822, 0.6314], ["O", 0.8536, 0.6949, 0.6316], ["O", 0.5332, 0.4222, 0.758], ["Al", 0.5452, 0.1356, 0.6976], ["O", 0.1903, 0.8681, 0.6297], ["O", 0.3299, 0.5995, 0.8315], ["Al", 0.7864, 0.0846, 0.8903], ["N", 0.7567, 0.6487, 0.8466], ["Mg", 0.8984, 0.1774, 0.8353], ["O", 0.0034, 0.0424, 0.631], ["Al", 0.6561, 0.1224, 0.9467], ["O", 0.13, 0.2891, 0.9594], ["Al", 0.4387, 0.34, 0.7262], ["Al", 0.519, 0.7978, 0.6511], ["Al", 0.6611, 0.184, 0.6411], ["Al", 0.6809, 0.6522, 0.9465], ["Mg", 0.8132, 0.0217, 0.6514], ["Al", 0.4905, 0.7905, 0.945], ["Al", 0.2684, 0.5764, 0.796], ["O", 0.0701, 0.6432, 0.7498], ["Mg", 0.2397, 0.9264, 0.8596], ["Al", 0.35, 0.252, 0.8854], ["N", 0.3411, 0.7664, 0.7903], ["O", 0.0949, 0.4436, 0.7909], ["Mg", 0.3264, 0.7168, 0.8894], ["O", 0.9154, 0.0996, 0.9167], ["N", 0.8767, 0.4233, 0.7156], ["O", 0.202, 0.5094, 0.8793], ["N", 0.4304, 0.434, 0.8685], ["Al", 0.0615, 0.5119, 0.8957], ["O", 0.6308, 0.7729, 0.961], ["O", 0.1602, 0.6781, 0.912], ["Al", 0.9771, 0.2428, 0.9398], ["O", 0.5041, 0.025, 0.6283], ["Mg", 0.0322, 0.8205, 0.6566], ["O", 0.9067, 0.3697, 0.83], ["O", 0.473, 0.2574, 0.9106], ["N", 0.3426, 0.6841, 0.6334], ["O", 0.5629, 0.2984, 0.7114], ["O", 0.8171, 0.6567, 0.7416], ["O", 0.7642, 0.8863, 0.7154], ["Al", 0.1692, 0.6341, 0.654], ["Al", 0.4103, 0.7854, 0.8291], ["N", 0.7837, 0.4017, 0.7765], ["O", 0.9279, 0.9546, 0.7584], ["Mg", 0.6587, 0.6357, 0.6519], ["Mg", 0.9693, 0.065, 0.7103], ["O", 0.6067, 0.7184, 0.7655], ["O", 0.9272, 0.1858, 0.7363], ["O", 0.4848, 0.1722, 0.7759], ["O", 0.3658, 0.8509, 0.8583], ["Mg", 0.6501, 0.1602, 0.7627], ["Al", 0.2728, 0.1105, 0.6949], ["Al", 0.8472, 0.2389, 0.7101], ["N", 0.0096, 0.4999, 0.6342], ["Al", 0.3839, 0.6084, 0.702], ["O", 0.9767, 0.1582, 0.7963], ["O", 0.7021, 0.2421, 0.6768], ["N", 0.216, 0.5263, 0.6805], ["Al", 0.3374, 0.5146, 0.6494], ["O", 0.0189, 0.6546, 0.8048], ["O", 0.9766, 0.3716, 0.9185], ["O", 0.4168, 0.4937, 0.7233]]}, "definitions": "The barrier for holes is the channel's valence edge less the insulator's, and that for electrons is the insulator's conduction edge less the channel's. By our own rule, the glass's valence edge passes over one filled level for every 20 anions, which in oxides usually puts it 0.2 to 0.7 eV under the highest, and with nitrogen can put it further. Its conduction edge passes over up to as many empty levels that are spread over fewer than ten atoms.", "run_times": ["r²SCAN and HSE06 on the channel's crystal (4 atoms): 11 s on 16 vCPUs (Intel Xeon).", "melt, quench and vibrations of the glass with PET-MAD, 6 runs (127 atoms): 2,707 to 2,852 s each on 4 vCPUs (AMD EPYC).", "r²SCAN relaxation of the glass in the DFT code, 6 runs (127 atoms): 159 to 229 s each on 16 vCPUs (AMD EPYC, Intel Xeon).", "levels of the glass in the DFT code, once with HSE06 and twice with dielectric-dependent PBE0, 6 runs (127 atoms): 179 to 374 s each on 16 vCPUs (AMD EPYC).", "melt and quench of the insulator on the channel with PET-MAD, 10 runs (310 atoms): 842 to 1,916 s each on 16 vCPUs (AMD EPYC, Intel Xeon).", "r²SCAN relaxation of the stack in the DFT code, 10 runs (400 atoms): 292 to 769 s each on 16 vCPUs (AMD EPYC, Intel Xeon)."]}